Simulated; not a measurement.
{"formula": "Ag6Zn5Ga", "space_group": "Cmmm", "property": "relaxed structure and formation energy", "method": {"name": "r²SCAN", "program": "dft", "known_error": "On alloys and other crystals with few anions or none in our tests, it missed measured formation enthalpies by 0.05 eV per atom and volumes by 1.5% on average. Its competing phases and elements may have used any of our builds. Put on one zero, their energies agreed within 0.13 meV per atom in nine of ten, but about one magnetic run in fifty ended in another state."}, "notes": ["The hull is built from a list of measured and predicted phases of these elements, in the same method. Most of those were relaxed by a learned potential and then loosely by DFT, which in a few left the potential's cell as it was.", "In our tests the cohesive energies of 22 transition metals missed by 0.4 eV per atom on average, and a compound carries its elements' errors in proportion.", "The states at the Fermi level are averaged over about 0.1 eV.", "A label such as Ag1 counts that element's sites, in the structure's order.", "The formation energy is relative to fcc Ag, hcp Zn and α-Ga.", "Our list of phases has no other structure of this formula, so none was compared."], "caution": "Some of these results are doubtful; see the notes after them.", "structure": {"cell": {"a": 4.417, "b": 13.252, "c": 6.419}, "sites": [["Ag", "4k", 0, 0, 0.2473], ["Ag", "8n", 0, 0.3322, 0.2478], ["Zn", "2b", 0.5, 0, 0], ["Zn", "4i", 0, 0.1662, 0], ["Zn", "4j", 0, 0.1677, 0.5], ["Ga", "2c", 0.5, 0, 0.5]], "relaxed_in": "r²SCAN", "before_relaxation": {"source": "a calculated one from the Alexandria database", "space_group": "Cmmm", "cell": {"a": 4.168, "b": 12.641, "c": 7.448}, "sites": [["Ag", "4k", 0, 0, 0.2485], ["Ag", "8n", 0, 0.3326, 0.2476], ["Zn", "2b", 0.5, 0, 0], ["Zn", "4i", 0, 0.1655, 0], ["Zn", "4j", 0, 0.1685, 0.5], ["Ga", "2c", 0.5, 0, 0.5]]}}, "values": {"formation_energy_eV_per_atom": -0.011, "energy_above_hull_meV_per_atom": 34, "cohesive_energy_eV_per_atom": 2.3, "band_gap_eV": 0.0, "states_at_fermi_level_per_eV_per_atom": 0.23, "unenhanced_sommerfeld_coefficient_mJ_per_K2_per_mol_of_atoms": 0.54, "density_g_per_cm3": 9.23, "volume_Å3_per_atom": 15.66, "magnetic_order": "none", "dimensions_of_bonding": 3, "is_polar": false, "nearest_neighbours_Å": {"Ag–Zn": 2.71, "Ag–Ga": 2.74}, "neighbours": {"Ag1": "6 Zn (2 at 2.71, 2 at 2.72 and 2 at 2.75 Å), 2 Ga at 2.74 Å and 6 Ag (4 at 3.13, 1 at 3.17 and 1 at 3.24 Å)", "Ag2": "7 Zn at 2.71 to 2.74 Å, 1 Ga at 2.75 Å and 6 Ag at 3.10 to 3.24 Å", "Zn1": "8 Ag (4 at 2.72 and 4 at 2.73 Å), 4 Zn at 3.12 Å and 2 Ga at 3.21 Å", "Zn2": "8 Ag (4 at 2.71 and 4 at 2.72 Å) and 6 Zn (2 at 3.12, 2 at 3.13 and 2 at 3.21 Å)", "Zn3": "8 Ag (2 at 2.71, 4 at 2.74 and 2 at 2.75 Å), 4 Zn (2 at 3.10 and 2 at 3.21 Å) and 2 Ga at 3.13 Å", "Ga": "8 Ag (4 at 2.74 and 4 at 2.75 Å) and 6 Zn (4 at 3.13 and 2 at 3.21 Å)"}, "lowest_mixture_of_other_formulas": [{"formula": "Ag6Zn7", "space_group": "R-3m", "share_of_atoms": 0.689, "formation_energy_eV_per_atom": -0.052, "structure_is_from": "Alexandria"}, {"formula": "Ag4ZnGa", "space_group": "Pnma", "share_of_atoms": 0.273, "formation_energy_eV_per_atom": -0.036, "structure_is_from": "Alexandria"}, {"formula": "Ga", "share_of_atoms": 0.038}], "energy_above_that_mixture_meV_per_atom": 34}, "notes_on_the_results": {"notes": ["DFT reaches this structure both by itself and after a learned potential has taken the relaxation's first steps. No distortion of lower symmetry was looked for, except any that an order of spins or orbitals brings, so the crystal may be unstable against one.", "The crystal's relaxation moved far from the starting structure.", "No lower state came from starting with parallel spins."]}, "run_times": {"relaxation_and_ground_state": ["The learned potential PET-MAD, first guess at the structure, which DFT may not use (12 atoms): 24 s on 4 vCPUs (AMD EPYC).", "r²SCAN single point, 5 runs (12 atoms): from 9 s (160 k-points, light settings) to 21 s (160 k-points, spin-polarised, light settings) on 4 vCPUs (AMD EPYC), summing to 72 s.", "r²SCAN single point (12 atoms, 480 k-points): 11 s on 16 vCPUs (AMD EPYC).", "r²SCAN relaxation, 4 runs (12 atoms): from 9 s (192 k-points, 6 steps) to 21 s (480 k-points, 5 steps) on 16 vCPUs (AMD EPYC), summing to 66 s.", "r²SCAN relaxation (12 atoms, 96 k-points, 5 steps): 15 s on 4 vCPUs (AMD EPYC).", "r²SCAN single point with band energies (12 atoms, 216 k-points, bands at 214 k-points): 19 s on 16 vCPUs (AMD EPYC).", "Together these used 33 vCPU-minutes."]}}